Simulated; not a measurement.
{"formula": "LiLaSnTe3", "space_group": "P2_1/m", "property": "relaxed structure and formation energy", "method": {"name": "r²SCAN+rVV10", "program": "dft"}, "notes": ["A learned potential took the relaxation's first steps, and DFT finished it. No distortion of lower symmetry was looked for, except any that an order of spins or orbitals brings, so the crystal may be unstable against one.", "The values with spin–orbit coupling rest on a further run, with no atom moved. All the others leave it out.", "The hull is built from a list of measured and predicted phases of these elements, in the same method. Most of those were relaxed by a learned potential and then loosely by DFT, which in a few left the potential's cell as it was.", "A label such as Te1 counts that element's sites, in the structure's order.", "Our list of phases has no other structure of this formula, so none was compared.", "Without spin–orbit coupling, a narrow gap in r²SCAN+rVV10 of a compound of Sb, Te, Hg or Tl can be too wide as well as too narrow."], "values": {"formation_energy_eV_per_atom": -1.111, "energy_above_hull_meV_per_atom": 64, "cohesive_energy_eV_per_atom": 3.92, "band_gap_eV": 0.96, "gap_is_direct": false, "least_direct_gap_eV": 1.11, "density_g_per_cm3": 5.66, "volume_Å3_per_atom": 31.68, "magnetic_order": "none", "formation_energy_with_spin_orbit_eV_per_atom": -1.102, "band_gap_with_spin_orbit_eV": 0.92, "least_direct_gap_with_spin_orbit_eV": 1.05, "dimensions_of_bonding": 3, "is_polar": false, "nearest_neighbours_Å": {"Li–Te": 2.76, "Sn–Te": 3.05, "La–Te": 3.28}, "neighbours": {"Li": "4 Te (2 at 2.76, 1 at 2.78 and 1 at 2.79 Å) [LiTe₄ tetrahedron, angles 93 to 117°]", "La": "7 Te at 3.28 to 3.36 Å", "Sn": "6 Te at 3.05 to 3.36 Å [SnTe₆ octahedron, uneven bonds, angles 85 to 93°]", "Te1": "1 Li at 2.78 Å, 2 Sn at 3.18 Å and 3 La (2 at 3.33 and 1 at 3.36 Å)", "Te2": "3 Sn (1 at 3.05 and 2 at 3.15 Å) and 2 La at 3.28 Å", "Te3": "3 Li (2 at 2.76 and 1 at 2.79 Å), 2 La at 3.29 Å and 1 Sn at 3.36 Å"}, "shortest_distances_of_other_pairs_Å": {"Li–Li": 3.06, "Li–Sn": 3.65, "Li–La": 3.77}, "lowest_mixture_of_other_formulas": [{"formula": "La2Te3", "space_group": "Pnma", "share_of_atoms": 0.417, "formation_energy_eV_per_atom": -1.885, "structure_is_by_analogy": true}, {"formula": "SnTe", "space_group": "Fm-3m", "share_of_atoms": 0.333, "formation_energy_eV_per_atom": -0.283, "structure_is_from": "the Materials Project"}, {"formula": "Li2Te", "space_group": "Fm-3m", "share_of_atoms": 0.25, "formation_energy_eV_per_atom": -1.178, "structure_is_from": "the Materials Project"}], "energy_above_that_mixture_meV_per_atom": 64}, "structure": {"cell": {"a": 9.211, "b": 4.363, "c": 9.727, "beta": 103.46}, "sites": [["Li", "2e", 0.0915, 0.25, 0.0915], ["La", "2e", 0.1809, 0.25, 0.733], ["Sn", "2e", 0.6649, 0.25, 0.6541], ["Te", "2e", 0.0939, 0.25, 0.3779], ["Te", "2e", 0.5783, 0.25, 0.3323], ["Te", "2e", 0.7804, 0.25, 0.0085]], "relaxed_in": "r²SCAN+rVV10", "before_relaxation": {"source": "a calculated one from the Alexandria database", "space_group": "P2_1/m", "cell": {"a": 9.327, "b": 4.381, "c": 9.784, "beta": 102.37}, "sites": [["Li", "2e", 0.0906, 0.25, 0.0903], ["La", "2e", 0.1758, 0.25, 0.7302], ["Sn", "2e", 0.6634, 0.25, 0.6572], ["Te", "2e", 0.095, 0.25, 0.3781], ["Te", "2e", 0.585, 0.25, 0.3368], ["Te", "2e", 0.7843, 0.25, 0.0135]]}}, "notes_on_the_results": {"notes": ["Through its 4 Te, Li shares edges with 2 Li, 3 La and 2 Sn, and corners with 2 Li (Li–Te–Li 104°), 3 La and 1 Sn. Through its 7 Te, La shares faces with 2 La, edges with 3 Li, 2 La and 4 Sn, and corners with 3 Li and 6 Sn. Through its 6 Te, Sn shares edges with 2 Li, 4 La and 4 Sn, and corners with 1 Li and 6 La.", "The formation energy is relative to bcc Li, double hcp La, grey Sn and trigonal Te.", "No moments survive from a start with parallel spins.", "The band gap is indirect, from a point near k = (0.52, 0, −0.32) to Γ. The least direct gap lies at a point near k = (0.53, 0, −0.35). Here k is in the reciprocal axes of the conventional cell."], "on_the_method": {"known_error": "On compounds with a large volume per atom in our tests, it missed measured formation enthalpies by 0.06 eV per atom and volumes by 1.7% on average. Its competing phases and elements may have used any of our builds. Put on one zero, their energies agreed within 0.13 meV per atom in nine of ten, but about one magnetic run in fifty ended in another state."}}, "run_times": {"relaxation_and_ground_state": ["The learned potential PET-MAD, first guess at the structure, which DFT may not use (12 atoms): 12 s on 4 vCPUs (Intel Xeon).", "r²SCAN+rVV10 single point, 2 runs (12 atoms): 11 s (18 k-points) and 29 s (24 k-points, spin-polarised) on 4 vCPUs (Intel Xeon).", "r²SCAN+rVV10 single point (12 atoms, 100 k-points): 11 s on 16 vCPUs (Intel Xeon).", "r²SCAN+rVV10 relaxation, 2 runs (12 atoms, 7 steps): 13 s (24 k-points) and 17 s (48 k-points) on 16 vCPUs (Intel Xeon).", "r²SCAN+rVV10 single point with band energies, 2 runs (12 atoms, 24 k-points): 8 s (bands at 85 k-points) and 10 s (bands at 32 k-points) on 16 vCPUs (Intel Xeon).", "r²SCAN+rVV10 single point with band energies (12 atoms, 24 k-points, bands at 23 k-points): 25 s on 4 vCPUs (Intel Xeon).", "r²SCAN+rVV10+SOC single point with band energies (12 atoms, 18 k-points, bands at 15 k-points): 31 s on 16 vCPUs (Intel Xeon).", "Together these used 29 vCPU-minutes."]}}